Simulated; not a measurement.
{"formula": "V12IrSi3", "space_group": "Pmmm", "property": "Mössbauer parameters", "of": {"nucleus": "193Ir"}, "method": {"name": "r²SCAN", "program": "dft", "known_error": "These runs use's own PAW data, which differ from the ground state's."}, "notes": ["Spin–orbit coupling is left out, which can move the gradients at and beside Ir. In our tests it moved some heavy elements' by next to nothing, and Bi's in Bi₂Se₃ by over half.", "Where the asymmetry is near 1, the signs and Vzz's axis say little."], "values": {"sites": {"Ir": {"isomer_shift_mm_per_s": 2.66, "quadrupole_splitting_mm_per_s": -0.92, "Vzz_1e21_V_per_m2": -5.38, "asymmetry": 0.84, "Vzz_axis": "along b"}}}, "structure": {"cell": {"a": 4.695, "b": 4.696, "c": 9.399}, "sites": [["V", "2m", 0, 0.2489, 0], ["V", "2n", 0, 0.2467, 0.5], ["V", "2s", 0.5, 0, 0.1211], ["V", "2s", 0.5, 0, 0.3703], ["V", "4x", 0.2488, 0.5, 0.2524], ["Ir", "1f", 0.5, 0.5, 0], ["Si", "1h", 0.5, 0.5, 0.5], ["Si", "2q", 0, 0, 0.2521]], "relaxed_in": "r²SCAN", "starting_structure": "a calculated one from the Alexandria database"}, "ground_state": {"method": "r²SCAN", "program": "dft", "energy_above_hull_meV_per_atom": 3, "magnetic_order": "none"}, "notes_on_the_results": {"notes": ["The parameters are for atoms at rest. Velocities are for the γ ray of 73 keV. The splitting has the sign of eQVzz, for the ground level's tabulated quadrupole moment Q of +751 mb (Stone, IAEA, INDC(NDS)-0833, 2021).", "By Löwdin's projections in the DFT code, Ir's d orbitals hold 7.86 electrons, and dxy + dx²−y² − (dxz + dyz)/2 − dz² is −0.01, with z along the axis of Vzz. These counts move charge from anions to cations, so they compare only between sites with like neighbours, and to about 0.03 electron. A positive imbalance makes Vzz more positive, but uneven p orbitals, which aren't counted, often outweigh it.", "The isomer shift is against Ir metal, from the density at the nucleus by a straight line that is fitted to the measured shifts of 7 sites. So few sites make the known error itself unsure, and five of them are complex ions, which we calculated in salts of our own choice."]}, "run_times": {"this_property": ["r²SCAN single point with electric field gradients (16 atoms, 900 k-points): 2.6 min on 4 vCPUs (Intel Xeon).", "r²SCAN single point with electric field gradients on a coarser k-mesh as a check (16 atoms, 448 k-points): 42 s on 4 vCPUs (Intel Xeon).", "r²SCAN single point (16 atoms, 448 k-points): 20 s on 16 vCPUs (AMD EPYC).", "Together these used 18 vCPU-minutes."]}}